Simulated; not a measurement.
{"formula": "Ti3VIr2", "space_group": "Pmmm", "property": "electric field gradients and quadrupole couplings", "method": {"name": "r²SCAN", "program": "dft", "known_error": "These runs use the DFT code's usual PAW data, as the ground state did."}, "notes": ["The gradients are for atoms at rest. Vzz is the tensor's principal value of largest size. A coupling is the size of eQVzz/h, for the isotope's tabulated quadrupole moment Q (Stone, IAEA, INDC(NDS)-0833, 2021). A site's number counts its element's sites in the structure's order.", "Spin–orbit coupling is left out, which can move the gradients at and beside Ir. In our tests it moved some heavy elements' by next to nothing, and Bi's in Bi₂Se₃ by over half.", "The gradients are those of the magnetic state, whose order, uneven filling of the orbitals or slight distortion can give a site a gradient or an asymmetry that the structure's symmetry forbids. Where it makes a site's atoms differ, the largest is given. An NQR line leaves out the hyperfine field of that order, which would split it.", "The remaining notes are on the crystal's structure and ground state.", "A non-collinear magnetic order, of which none was calculated, may be lower.", "r²SCAN can give a metal moments that are too large, or that the real one lacks, and can choose the wrong order."], "caution": "Some of these results are doubtful; see the notes after them.", "values": {"sites": {"Ti1": {"Vzz_1e21_V_per_m2": 0.95, "asymmetry": 0.4, "isotope": "49Ti", "quadrupole_coupling_size_MHz": 5.65, "highest_NQR_line_MHz": 1.19}, "Ti2": {"Vzz_1e21_V_per_m2": 0.52, "asymmetry": 0.09, "isotope": "49Ti", "quadrupole_coupling_size_MHz": 3.11, "highest_NQR_line_MHz": 0.665}, "V": {"Vzz_1e21_V_per_m2": 4.46, "asymmetry": 0.56, "isotope": "51V", "quadrupole_coupling_size_MHz": 5.61, "highest_NQR_line_MHz": 1.16}, "Ir": {"Vzz_1e21_V_per_m2": -15.8, "asymmetry": 0.87, "Vzz_axis": "along c", "isotope": "191Ir", "quadrupole_coupling_size_MHz": 311, "highest_NQR_line_MHz": 174}}}, "structure": {"cell": {"a": 2.998, "b": 3.229, "c": 9.261}, "sites": [["Ti", "1a", 0, 0, 0], ["Ti", "2q", 0, 0, 0.3337], ["V", "1h", 0.5, 0.5, 0.5], ["Ir", "2t", 0.5, 0.5, 0.1632]], "relaxed_in": "r²SCAN", "starting_structure": "a calculated one from the Alexandria database"}, "ground_state": {"method": "r²SCAN", "program": "dft", "energy_above_hull_meV_per_atom": 101, "magnetic_order": "antiferromagnetic"}, "notes_on_the_results": {"notes": ["By Löwdin's projections in the DFT code, Ir's d orbitals hold 8.01 electrons, and dxy + dx²−y² − (dxz + dyz)/2 − dz² is +0.03, with z along the axis of Vzz. These counts move charge from anions to cations, so they compare only between sites with like neighbours, and to about 0.03 electron. A positive imbalance makes Vzz more positive, but uneven p orbitals, which aren't counted, often outweigh it.", "The gradient at Ir is less sure than the known error says.", "At Ti1, Ti2 and V, a coarser mesh of k-points may change the gradient by up to a quarter, or by 0.04 × 10²¹ V/m² where it is small.", "Where the asymmetry is near 1, Vzz's sign and axis say little.", "The remaining notes are on the crystal's structure and ground state.", "The crystal's relaxation began in space group P4/mmm with 6 atoms in the primitive cell, and didn't keep that symmetry.", "The crystal lies 101 meV per atom above another structure of this formula, one built by analogy with a form of Ti₃NbAl₂, in space group P-3m1.", "Against the structure on which the magnetic orders were first compared, the lowest one's relaxation strains the crystal by up to 4.7%."]}, "run_times": {"this_property": ["r²SCAN single point with electric field gradients (12 atoms, 1,080 k-points, spin-polarised): 2.1 min on 16 vCPUs (Intel Xeon).", "r²SCAN single point with electric field gradients on a coarser k-mesh as a check (12 atoms, 480 k-points, spin-polarised): 2.1 min on 4 vCPUs (Intel Xeon).", "r²SCAN single point (12 atoms, 480 k-points, spin-polarised): 62 s on 16 vCPUs (Intel Xeon).", "Together these used 59 vCPU-minutes."]}}